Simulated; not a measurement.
{"formula": "Pr2NiGa12", "space_group": "P4/nbm", "property": "vacancy", "of": {"defect": "Ga vacancy", "site": ["Ga", "4g", 0.25, 0.25, 0.3413], "charge": 0}, "method": {"name": "r²SCAN supercell, relaxed in a fixed cell", "program": "our DFT code", "known_error": "In 25 pure metals the vacancy's energy was 0.3 eV from the measured one on average and up to 1.1 eV off; no alloy or metallic compound was checked, and of magnetic compounds only two oxides, whose O vacancies were 0.3 and 0.9 eV too high."}, "notes": ["It is in a supercell of 60 atoms that repeats every 8.5 Å.", "The 4f electrons of Pr are held in the core, so their moments are left out, and their number can't change beside a vacancy.", "In the compound the chemical potential of Ga is at most its element's, and wherever it is lower, the vacancy costs less by as much.", "An element's sites are numbered in the order in which the structure lists them.", "The remaining notes are on the crystal's structure and ground state.", "Pr is calculated as trivalent, with its 4f electrons held in the core, so their moment and levels are left out. Its PAW file is pslibrary's, regenerated with an added f projector that was set by agreement with VASP."], "structure": {"origin_choice": 2, "cell": {"a": 6.031, "c": 15.35}, "sites": [["Pr", "4h", 0.75, 0.25, 0.2433], ["Ni", "2c", 0.75, 0.25, 0], ["Ga", "4g", 0.25, 0.25, 0.1815], ["Ga", "4g", 0.25, 0.25, 0.3413], ["Ga", "8m", 0.0003, 0.9997, 0.0829], ["Ga", "8m", 0.0738, 0.9262, 0.5709]], "relaxed_in": "r²SCAN", "starting_structure": "a calculated one from the Materials Project"}, "values": {"formation_energy_with_its_atom_put_in_its_element_eV": 0.6, "the_same_with_no_atom_moved_eV": 1.52, "element_as": "α-Ga (space group Cmce)", "change_of_net_moment_without_4f_moments_muB": 0.0}, "ground_state": {"method": "r²SCAN", "program": "our DFT code", "energy_above_hull_meV_per_atom": 0, "magnetic_order_without_4f_moments": "none"}, "notes_on_the_results": {"notes": ["Of the sites that DFT relaxed, the cheapest is Ga2.", "Relaxing moves the nearest atoms: 5 Ga by 0.34 to 0.45 Å inwards. The distances that shorten by 0.4 Å or more, to under 3.6 Å, are 4 Ga–Pr from 3.97 to 3.33 Å and 4 Ga–Ga from 3.14 to 2.65 Å.", "A learned potential (PET-OMat) gave DFT its first guesses. It also pushed the atoms around this vacancy to look for other minima, and the lowest that it reached in that way led DFT to the same energy as another starting structure. From the undistorted crystal, DFT reached the same energy. Also relaxed: Ga1, 0.06 eV higher (its largest move is Ga's 0.60 Å and its shortest new contact is Ga–Pr at 3.49 Å); Ga4 from the undistorted crystal, 0.17 eV higher (its largest move is Ga's 0.82 Å and its shortest new contact is Ga–Pr at 3.35 Å); Ga4 from its first guess, 0.16 eV higher (its largest move is Ga's 0.75 Å and its shortest new contact is Ga–Pr at 3.33 Å); Ga3, 0.40 eV higher. Part of that comparison is only on the relaxation's coarser k-points."]}, "run_times": {"this_property": ["The learned potential PET-OMat, relaxations of a supercell with a vacancy (59 atoms, 4 defect positions): 69 s on 16 vCPUs (Intel Xeon).", "Our DFT code, r²SCAN relaxation in a fixed cell, 7 runs (18 k-points): from 36 s (59 atoms, 6 steps) to 2.2 min (59 atoms, 10 steps) on 16 vCPUs (AMD EPYC), summing to 7.6 min.", "Our DFT code, r²SCAN relaxation in a fixed cell, 2 runs (59 atoms, 18 k-points): 6 s (7 steps) and 7 s (8 steps) on one H100 GPU.", "Our DFT code, r²SCAN relaxation in a fixed cell (59 atoms, 18 k-points, 10 steps): 8.3 min on 4 vCPUs (AMD EPYC).", "Our DFT code, r²SCAN single point, 16 runs (59 atoms): from 30 s (18 k-points) to 4.3 min (128 k-points) on 16 vCPUs, summing to 22 min.", "Our DFT code, r²SCAN single point, 10 runs: from 27 s (30 atoms, 36 k-points) to 5.5 min (59 atoms, 18 k-points, spin-polarised) on 4 vCPUs, summing to 26 min.", "Our DFT code, r²SCAN single point (59 atoms, 18 k-points, spin-polarised): 6 s on one H100 GPU.", "Together these used 11 vCPU-hours and 19 s of an H100.", "Its runs, timed or not, include those on the perfect crystal, but not any shared ones behind its element's energy."]}}